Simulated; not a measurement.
{"formula": "Ba2AuZn", "space_group": "R3m", "property": "orbital make-up of the electronic states", "method": {"name": "r²SCAN+rVV10, with Löwdin's projections of the states", "program": "our DFT code", "known_error": "In our tests on 61 crystals, our DFT code and VASP agreed within 0.05 eV on a centre and 1 point on a share nine times in ten, but another choice of orbitals often changes a share by 10 to 60% of itself, and typically moves a centre by 0.1 eV, or by 0.3 for an early metal's d and 0.7 for a metal's p."}, "notes": ["Our DFT code projects the states on free atoms' orbitals, made orthogonal by Löwdin's method, and our own script averages over energy, so counts and shares are approximate.", "A shell's centre is the mean energy of the middle 80% of its filled states, over all its element's atoms, and its marks are the means around their 10% and 90% points. Its count includes its share of the bonds, so a formally empty shell has one too.", "In our tests against measurement (in arXiv:1505.05245 and arXiv:2007.11150), r²SCAN put the d states of Zn and Cd 1.6 to 3.2 eV too high.", "Energies are from the Fermi level, and states are counted down to −12 eV, or −17 for Ba 5p and Zn 3d. A shell may have gaps between its marks, so its centre is a mean and needn't be a level. Weight in a distant band can pull a mark far out, and the centre too.", "Densities of states are of both spins, and are converged to about 5%, except beside narrow peaks and in dips. Those at the Fermi level are averaged over about 0.1 eV, so beside a steep edge they take in its tail.", "The rest of the states lies in shells that aren't named, such as most elements' outer s, or in no orbital, as between the atoms. Most metals' empty p shells aren't projected on, so their neighbours' counts and shares take in part of that weight.", "The empty d shell of Ba is projected on for the shares, and not for the counts.", "The d shell of Ba is wide enough to take in part of the neighbours' states, so its weight at the Fermi level can be too high.", "These states are calculated without spin–orbit coupling, which would split Au 5d and Ba 5p."], "values": {"filled_shells": {"Ba 5p": {"electrons_per_atom": 6.0, "centre_eV": -14.36, "lower_mark_eV": -14.5, "upper_mark_eV": -14.2}, "Au 5d": {"electrons_per_atom": 9.8, "centre_eV": -4.77, "lower_mark_eV": -5.6, "upper_mark_eV": -4.4}, "Zn 3d": {"electrons_per_atom": 10.0, "centre_eV": -7.5, "lower_mark_eV": -7.6, "upper_mark_eV": -7.2}}, "states_at_the_fermi_level_per_eV_per_atom": 0.96, "mean_states_per_eV_per_atom_in_ranges_from_the_fermi_level": {"−1.5 to 0 eV": 0.52, "−0.3 to 0 eV": 0.85, "0 to 0.3 eV": 0.74, "0 to 1.5 eV": 1.17}, "shares_at_the_fermi_level_percent": {"Ba 5d": 63, "Au 5d": 2, "the rest": 35}, "states_at_the_fermi_level_per_eV_per_atom_of_its_element": {"Ba 5d": 1.21, "Au 5d": 0.06, "Zn 3d": 0.005}}, "structure": {"cell": {"a": 4.638, "c": 25.004}, "sites": [["Ba", "3a", 0, 0, 0], ["Ba", "3a", 0, 0, 0.1678], ["Au", "3a", 0, 0, 0.4172], ["Zn", "3a", 0, 0, 0.7506]], "relaxed_in": "r²SCAN+rVV10", "starting_structure": "a calculated one from the Alexandria database"}, "ground_state": {"method": "r²SCAN+rVV10", "program": "our DFT code", "energy_above_hull_meV_per_atom": 20, "magnetic_order": "none"}, "notes_on_the_results": {"notes": ["Within 1.5 eV of the Fermi level the density of states, per eV and atom and averaged over about 0.1 eV, is highest (2.00) at +1.00 eV. It stays above half of that from +0.73 to +1.48 eV. Within 1.5 eV of the Fermi level it is lowest (0.12) at −1.30 eV."]}, "run_times": {"this_property": ["Our DFT code, r²SCAN+rVV10 single point with density of states, 2 runs (4 atoms, 9×9×9 k-mesh, 17×17×17 k-mesh for the density of states): 33 to 39 s each on 16 vCPUs (AMD EPYC).", "Of these, the runs added for the analysis of the shells (methods run: r²SCAN+rVV10) used 8.8 vCPU-minutes.", "Of these, the runs added for the analysis of the Fermi level (methods run: r²SCAN+rVV10) used 10 vCPU-minutes.", "A calculation may also rest on runs that weren't added for it."]}}